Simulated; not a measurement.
{"formula": "SrV2SiO8", "space_group": "P-3", "property": "relaxed structure and formation energy", "method": {"name": "r²SCAN", "program": "dft", "known_error": "On oxides and halides in our tests, it missed measured formation enthalpies by 0.07 eV per atom and volumes by 1% on average. Its competing phases and elements may have used any of our builds. Put on one zero, their energies agreed within 0.13 meV per atom in nine of ten, but about one magnetic run in fifty ended in another state."}, "notes": ["The hull is built from a list of measured and predicted phases of these elements, in the same method. Most of those were relaxed by a learned potential and then loosely by DFT, which in a few left the potential's cell as it was.", "In our tests the cohesive energies of 22 transition metals missed by 0.4 eV per atom on average, and a compound carries its elements' errors in proportion.", "A label such as O1 counts that element's sites, in the structure's order.", "Our list of phases has no other structure of this formula, so none was compared.", "In our tests on thirteen oxides of pentavalent V, the gap in r²SCAN was from 13% narrower than the measured one to 30% wider, and more often wider."], "caution": "Some of these results are doubtful; see the notes after them.", "values": {"formation_energy_eV_per_atom": -2.821, "energy_above_hull_meV_per_atom": 50, "cohesive_energy_eV_per_atom": 6.03, "band_gap_eV": 3.53, "gap_is_direct": false, "least_direct_gap_eV": 3.61, "density_g_per_cm3": 3.65, "volume_Å3_per_atom": 13.11, "magnetic_order": "none", "dimensions_of_bonding": 3, "is_polar": false, "nearest_neighbours_Å": {"V–O": 1.64, "Si–O": 1.77, "Sr–O": 2.66}, "neighbours": {"Sr": "12 O (6 at 2.66 and 6 at 3.02 Å)", "V": "4 O (1 at 1.64 and 3 at 1.72 Å) [VO₄ tetrahedron]", "Si": "6 O at 1.77 Å [SiO₆ octahedron]", "O1": "1 V at 1.64 Å and 3 Sr at 3.02 Å", "O2": "1 V at 1.72 Å, 1 Si at 1.77 Å (V–O–Si 153°) and 1 Sr at 2.66 Å"}, "shortest_distances_of_other_pairs_Å": {"Sr–Si": 3.32, "V–Si": 3.4, "Sr–V": 3.5}, "lowest_mixture_of_other_formulas": [{"formula": "SrV2O6", "space_group": "Pnma", "share_of_atoms": 0.75, "formation_energy_eV_per_atom": -2.821, "structure_is_from": "the Materials Project"}, {"formula": "SiO2", "space_group": "P3_221", "share_of_atoms": 0.25, "formation_energy_eV_per_atom": -3.021, "structure_is_from": "the Materials Project"}], "energy_above_that_mixture_meV_per_atom": 50}, "structure": {"cell": {"a": 5.228, "c": 6.648}, "sites": [["Sr", "1a", 0, 0, 0], ["V", "2d", "1/3", "2/3", 0.2662], ["Si", "1b", 0, 0, 0.5], ["O", "2d", "1/3", "2/3", 0.019], ["O", "6g", 0.1029, 0.3061, 0.3401]], "relaxed_in": "r²SCAN", "before_relaxation": {"source": "a calculated one from the Alexandria database", "space_group": "P-3", "cell": {"a": 5.374, "c": 6.691}, "sites": [["Sr", "1a", 0, 0, 0], ["V", "2d", "1/3", "2/3", 0.2646], ["Si", "1b", 0, 0, 0.5], ["O", "2d", "1/3", "2/3", 0.0143], ["O", "6g", 0.1413, 0.3047, 0.339]]}}, "notes_on_the_results": {"notes": ["A learned potential took the relaxation's first steps, and DFT finished it. Its relaxation looked for no distortion of lower symmetry, except any that an order of spins or orbitals brings. A separate calculation of its harmonic phonons, in the same method, gave an imaginary mode. That may mean that the crystal would distort at 0 K. These values are for the structure as given.", "Through its 12 O, Sr shares faces with 2 Si, and edges with 6 Sr and 6 V. Through its 4 O, V shares edges with 3 Sr, and corners with 3 Si. Through its 6 O, Si shares faces with 2 Sr, and corners with 6 V.", "The formation energy is relative to fcc Sr (ferromagnetic in r²SCAN, unlike the real metal; the moments lower that metal by about 8 meV per Sr atom), bcc V, diamond Si and O₂ molecules.", "No moments survive from a start with parallel spins.", "The band gap is indirect, from A to a point near k = (0.42, −0.38, 0.16). The least direct gap lies at Γ. Here k is in the reciprocal axes of the conventional cell."]}, "run_times": {"relaxation_and_ground_state": ["The learned potential PET-OMat, first guess at the structure, which DFT may not use (12 atoms): 10 s on 4 vCPUs (AMD EPYC).", "r²SCAN single point, 2 runs (12 atoms): 10 s (72 k-points, spin-polarised) and 10 s (294 k-points) on 4 vCPUs (AMD EPYC).", "r²SCAN relaxation (12 atoms, 72 k-points, 13 steps): 22 s on 4 vCPUs (AMD EPYC).", "r²SCAN single point with band energies, 2 runs (12 atoms, 72 k-points): 9 s (bands at 28 k-points) and 15 s (bands at 89 k-points) on 4 vCPUs (AMD EPYC).", "Together these used 5.1 vCPU-minutes."]}}